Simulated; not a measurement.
{"formula": "LuCo3B2", "space_group": "P6/mmm", "property": "surface energy and work function", "of": {"face": "(1 1 -2 0)", "termination": "half a plane of Co, with LuCoB2 at 1.24 Å beneath it as cut"}, "method": {"name": "r²SCAN on a slab", "program": "dft", "known_error": "In our r²SCAN tests on four faces of Fe and Ni, work functions were 0.25 to 1.0 eV too low, and Fe's mean surface energy matched measurement; other magnets' are untested."}, "notes": ["The slab was started in the crystal's magnetic order, and no other was tried at the face.", "The surface stress is rough: in our test on one face of a metal, it went from 0.8 to 1.9 N/m with the mesh and the thickness.", "The moments are sizes, for each element's outermost atoms, however deep those lie. Each is within a sphere whose radius is about 0.4 of its atom's shortest bond, so a change in that bond at the face changes the value by that alone.", "The cut leaves half of one plane on each side, and a face that ends in a whole plane can have very different values.", "The cut breaks 31.7 Lu–Co (2.89 Å), 15.9 Co–B (2.05 Å), 15.9 Co–Co (2.49 Å) and 15.9 Lu–B (2.87 Å) bonds per nm², for the two new faces together.", "The slab is bare and stoichiometric. A learned potential (PET-OMat) chose its cut and starting positions, from which r²SCAN relaxed it. A reconstruction may have been missed, and no other thickness was tried.", "The remaining notes are on the crystal's structure and ground state.", "r²SCAN puts the magnetic metals Cr, Fe and Co too low in energy beside many of their compounds, so one that has been made can seem unstable, most of all where that element is among its competing phases.", "r²SCAN can give a metal moments that are too large, or that the real one lacks, and can choose the wrong order."], "structure": {"cell": {"a": 4.972, "c": 2.929}, "sites": [["Lu", "1a", 0, 0, 0], ["Co", "3g", 0.5, 0, 0.5], ["B", "2c", "1/3", "2/3", 0]], "relaxed_in": "r²SCAN", "starting_structure": "a measured one from the Crystallography Open Database", "slab": {"atoms": 60, "thickness_A": 12.4, "surface_cell": {"a": 5.86, "b": 9.09, "gamma": 71.2}}}, "values": {"surface_energy_J_per_m2": 2.8, "work_function_eV": 4.21, "tensile_surface_stress_averaged_over_directions_N_per_m": -2.6, "outer_atoms_move_out_from_slab_middle_A": {"Co": -0.1}, "moment_within_spheres_of_topmost_atoms_μB": {"Co": 1.67}, "their_moment_within_spheres_in_the_crystal_μB": {"Co": 0.46}}, "ground_state": {"method": "r²SCAN", "program": "dft", "energy_above_hull_meV_per_atom": 7, "magnetic_order": "ferrimagnetic", "kind_of_order_is_decided_in_this_method": false}, "notes_on_the_results": {"notes": ["Relaxing forms new B–B bonds of 1.80 Å, and doubles the face's cell.", "Another cut of this face gives 2.88 J/m², as the mean of its two sides."]}, "run_times": {"this_property": ["The learned potential PET-OMat, first guess at the structure, which DFT may not use (6 atoms): 10 s on 4 vCPUs (Intel Xeon).", "The learned potential PET-OMat, screening and relaxations of candidate slabs, 3 runs (at most 96 atoms): from 49 s (1 face) to 2.7 min (11 faces) on 16 vCPUs (Intel Xeon), summing to 4.4 min.", "r²SCAN relaxation in a fixed cell, 5 runs (spin-polarised, cell with vacuum): from 70 s (24 atoms, 64 k-points, 5 steps) to 8.8 min (60 atoms, 35 k-points, 8 steps) on 16 vCPUs (Intel Xeon), summing to 27 min.", "r²SCAN single point, 10 runs (spin-polarised): from 15 s (6 atoms, 2,783 k-points) to 9.8 min (60 atoms, 60 k-points, cell with vacuum) on 16 vCPUs, summing to 33 min.", "Together these used 17 vCPU-hours.", "These runs were for 5 cuts of its faces together."]}}